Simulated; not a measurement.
{"material": "amorphous Ti₀.₉Ba₀.₁O₁.₉ on GaN", "family": "amorphous insulators on GaN and silicon carbide", "design": {"channel": "GaN", "host": "Ti", "guest": "Ba", "share": 0.1, "nitrogen": 0}, "what": "band alignment of amorphous Ti₀.₉Ba₀.₁O₁.₉ on GaN(0001)", "method": "The line-up is the mean of 10 stacks in r²SCAN, and the insulator's edges are the median of 6 vibrating cells in dielectric-dependent PBE0. All were quenched with the learned potential PET-MAD. The channel's edges are HSE06's, with spin–orbit coupling. The code is our DFT code, but for the channel's lattice and spin–orbit shift and the permittivity, which are VASP's. The interfaces are abrupt, with no interlayer. A stack has a gap if r²SCAN gives it over 0.3 eV at its one k-point. The others are averaged in, and the barriers are unsound if they are the majority. VASP is version 6.6.1, in our patched build r9 for the channel, and our patched build r10 for the permittivity. Stacks and cells of the glass are tested by their structures, with limits of our own, and those that fail are left out of the means. A stack fails if no chain of bonds leads through its insulator, if it holds a molecule of N₂, or if it partly crystallised. A cell of the glass fails for either of the last two reasons, and also counts as partly crystallised if neighbouring cations' bond-order vectors q₆ overlap by over 0.5 on average. One with a bond between two anions is also run in r²SCAN on 2×2×2 k-points, and fails unless it has a gap of at least 0.5 eV there. Any that fail several tests are counted under only one. The method's own check against measurements was made without these tests. In 5 of the 6 cells of the glass that count, the conduction edge passes over a different number of empty levels in the snapshot than at rest, so its shift with the vibrations is partly a change of level. PET-MAD gives forces in two ways, as the gradient of its energy and by a quicker direct prediction, which needn't agree with it. The glass alone was quenched with the gradient. The stacks, and the glasses in the method's own check against measurements, were quenched with the direct forces. On average, the middles of the stacks' films are 95% as dense as the glass. The optical permittivity is from r²SCAN in VASP.", "check_against_measurements": {"summary": "Barriers for holes were compared with 18 photoemission values from three groups, mostly of simple oxides on GaN. A change of insulator within one group's values was 0.63 eV off, against 1.03 eV for predicting no change, but among the metal oxides alone it was hardly better than predicting no change. Barriers for electrons failed the same check (1.6 eV off, no better than no change), and oxynitrides, the interface's own dipole and the other properties are unchecked.", "properties": {"barrier for holes": {"bar": "missed, with an error in a change of 0.63 eV, where 0.5 was allowed and predicting no change gives 1.03", "least_change_taken_as_resolved": "0.65 eV"}}, "failed": {"barrier for electrons": "an error in a change of 1.63 eV, against a bar of 0.50 and 1.60 for predicting no change"}}, "known_limit": "Against 12 measured cases on GaN and SiC, ten of this method's conduction edges were within about 0.8 eV, as often high as low. MgO's was about 3 eV too low, and that of an oxide of Al and Ti 1.5 eV too high. So a change in the barrier for electrons between insulators was no better than predicting none.", "caveats": ["By our own rule, a cell is partly crystallised if its cations' strongest Bragg peak is over half a perfect crystal's. Glassy ones have 0.15 to 0.4 of it, and some lie between.", "The hybrid's gaps of these glasses can miss those of real films by about 2 eV either way. Silica's is 9.9 eV against a measured 8.9 (Afanas'ev and Stesmans, 2000), and MgO's barriers on GaN are 2.3 eV for holes and 0.1 for electrons, against a measured 1.2 and 2.8 (Supardan and colleagues, 2019)."], "against_photoemission": "This very pair wasn't compared. In the check's TiO₂ on GaN, the insulator's conduction edge over the channel's valence edge is 0.53 eV above one group's measured value, and the barrier for holes is 0.34 eV above one group's measured value. This design may miss by another amount.", "percent_of_stacks_with_a_gap": 100.0, "channel_gap_ev": 3.154, "values": {"electron_barrier_ev": 0.88, "hole_barrier_ev": 0.928, "insulator_gap_ev": 4.962, "density_g_cm3": 3.481, "optical_permittivity": 4.18}, "standard_errors_of_sampling": {"electron_barrier_ev": 0.062, "hole_barrier_ev": 0.073, "insulator_gap_ev": 0.068, "density_g_cm3": 0.082, "optical_permittivity": 0.109}, "tests_of_the_structures": {"stacks": {"calculated": 10, "passed": 10}, "cells_of_the_glass": {"calculated": 6, "passed": 6}}, "definitions": "The barrier for holes is the channel's valence edge less the insulator's, and that for electrons is the insulator's conduction edge less the channel's. By our own rule, the glass's valence edge passes over one filled level for every 20 anions, which in oxides usually puts it 0.2 to 0.7 eV under the highest, and with nitrogen can put it further. Its conduction edge passes over up to as many empty levels that are spread over fewer than ten atoms.", "run_times": ["r²SCAN and HSE06 on the channel's crystal in our DFT code (4 atoms): 11 s on 16 vCPUs (Intel Xeon).", "melt and quench of the insulator on the channel with PET-MAD, 10 runs (287 atoms): 811 to 1,988 s each on 16 vCPUs (AMD EPYC, Intel Xeon).", "r²SCAN relaxation of the stack in our DFT code, 10 runs (377 atoms): 428 to 2,160 s each on 16 vCPUs (AMD EPYC, Intel Xeon).", "melt, quench and vibrations of the glass with PET-MAD, on its energy's gradient, 6 runs (104 atoms): 2,004 to 4,101 s each on 4 vCPUs (AMD EPYC, Intel Xeon).", "r²SCAN relaxation of the glass in our DFT code, 6 runs (104 atoms): 92 to 647 s each on 16 vCPUs (AMD EPYC, Intel Xeon).", "levels of the glass in our DFT code, once with HSE06 and twice with dielectric-dependent PBE0, 6 runs (104 atoms): 461 to 753 s each on 16 vCPUs (AMD EPYC, Intel Xeon)."]}